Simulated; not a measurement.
{"formula": "Sb2TeSe5", "space_group": "Cmcm", "property": "surface energy and work function", "of": {"face": "(1 0 0)", "termination": "Sb2TeSe5, with Sb2TeSe5 at 2.84 Å beneath it as cut"}, "method": {"name": "r²SCAN+rVV10 on a slab", "program": "dft", "known_error": "In our r²SCAN tests, work functions were 0.2 eV too low on average and up to 0.7 (37 faces of 16 crystals), and five elements' mean surface energies within 21% of measurement; compounds' are untested."}, "notes": ["The surface stress is rough: in our test on one face of a metal, it went from 0.8 to 1.9 N/m with the mesh and the thickness.", "The cut breaks 4.5 Sb–Se (2.84 Å) and 2.2 Te–Se (2.88 Å) bonds per nm², for the two new faces together.", "The slab is bare and stoichiometric. A learned potential (PET-OMat) chose its cut and starting positions, from which r²SCAN+rVV10 relaxed it, with its middle held. A reconstruction may have been missed, and no other thickness was tried.", "The values leave out spin–orbit coupling."], "caution": "Some of these results are doubtful; see the notes after them.", "values": {"surface_energy_J_per_m2": 0.21, "work_function_eV": null, "tensile_surface_stress_averaged_over_directions_N_per_m": -0.5, "outer_atoms_move_out_from_slab_middle_A": {"Se": {"least": -0.34, "greatest": -0.07}, "Sb": -0.16, "Te": -0.28}}, "structure": {"cell": {"a": 5.685, "b": 13.475, "c": 13.246}, "sites": [["Sb", "8f", 0, 0.1732, 0.0562], ["Te", "4c", 0, 0.8169, 0.25], ["Se", "4c", 0, 0.2824, 0.25], ["Se", "8f", 0, 0.0515, 0.6132], ["Se", "8f", 0, 0.3344, 0.5568]], "relaxed_in": "r²SCAN+rVV10", "starting_structure": "a calculated one from the Alexandria database", "slab": {"atoms": 64, "thickness_A": 11.4, "surface_cell": {"a": 13.25, "b": 13.48, "gamma": 90.0}}}, "ground_state": {"method": "r²SCAN+rVV10", "program": "dft", "energy_above_hull_meV_per_atom": 125, "magnetic_order": "none"}, "notes_on_the_results": {"notes": ["The crystal has next to no gap, but the slab has one of 0.66 eV, and its Fermi level is taken at the middle of that. So its levels are unreliable, and aren't given as values.", "The atoms of so soft a crystal can stay where the learned potential left them, with forces under the limit, so the outer atoms' moves are unsure.", "Another cut of this face gives 0.16 J/m²."]}, "run_times": {"this_property": ["The learned potential PET-OMat, first guess at the structure, which DFT may not use (16 atoms): 9 s on 4 vCPUs (Intel Xeon).", "The learned potential PET-OMat, screening and relaxations of candidate slabs, 3 runs (at most 112 atoms): from 95 s (1 face) to 12 min (15 faces) on 16 vCPUs (AMD EPYC), summing to 15 min.", "r²SCAN+rVV10 relaxation in a fixed cell, 4 runs (cell with vacuum): from 61 s (32 atoms, 21 k-points, 6 steps) to 2.5 min (64 atoms, 9 k-points, 10 steps) on 16 vCPUs, summing to 7.8 min.", "r²SCAN+rVV10 single point, 4 runs: from 49 s (16 atoms, 520 k-points) to 2.7 min (16 atoms, 575 k-points) on 16 vCPUs, summing to 6.7 min.", "r²SCAN+rVV10 single point (64 atoms, 25 k-points, cell with vacuum): 6 s on one H100 GPU.", "r²SCAN+rVV10 single point, 2 runs: 56 s (16 atoms, 500 k-points) and 2.4 min (32 atoms, 50 k-points, cell with vacuum) on 4 vCPUs.", "r²SCAN+rVV10 relaxation in a fixed cell (48 atoms, 15 k-points, cell with vacuum, 7 steps): 82 s on 16 vCPUs (AMD EPYC).", "r²SCAN+rVV10 single point (48 atoms, 40 k-points, cell with vacuum): 77 s on 16 vCPUs (AMD EPYC).", "r²SCAN+rVV10 single point with band energies, 3 runs (cell with vacuum): from 2.1 min (64 atoms, 25 k-points, bands at 12 k-points) to 4.0 min (48 atoms, 40 k-points, bands at 14 k-points) on 16 vCPUs, summing to 8.3 min.", "Together these used 11 vCPU-hours and 6 s of an H100.", "These runs were for 5 cuts of its faces together."]}}